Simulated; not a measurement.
{"formula": "K3EuSi3O8(OH)2", "space_group": "Pnma", "property": "Bader charges", "method": {"name": "r²SCAN, with Bader's analysis of the density", "program": "our DFT code", "known_error": "In our tests on over 100 crystals, our DFT code's and VASP's mean charges of an element differed by 0.01 e in the median, and by about 0.3 e at most, in perchlorates, where our DFT code's match a calculation with all the electrons."}, "notes": ["Sites are numbered by element in the order of the structure's list, and are given only where an element's atoms differ by 0.05 e or more.", "A Bader charge is not an oxidation state: in a salt it's usually smaller, and in an alloy it also counts how the atoms share the space.", "Our own script averages the atoms' charges, and gives any maximum of the density on a bond between two like atoms of a non-metal or metalloid to those atoms.", "The remaining notes are on the crystal's structure and ground state.", "r²SCAN puts Eu's filled 4f levels too high, which narrows the gap of a compound of divalent Eu or closes it, and its volume can be 5% too small. It also binds trivalent Eu too weakly, by about 0.6 eV for each Eu atom beyond its usual error, in our test against measurement.", "Beside the open 4f shell of trivalent Ce, Eu or Yb, the gap in r²SCAN usually opens at the 4f levels, and was 4 to 8 times too narrow in our tests on five oxides.", "r²SCAN can choose the wrong magnetic order, or give one to a crystal that really has none."], "caution": "The crystal's structure or ground state is in some doubt; see the notes after the results.", "structure": {"cell": {"a": 13.239, "b": 13.585, "c": 5.931}, "sites": [["K", "4c", 0.126, 0.25, 0.0719], ["K", "8d", 0.1367, 0.0183, 0.4166], ["Eu", "4c", 0.4574, 0.25, 0.9203], ["H", "8d", 0.0733, 0.4381, 0.8906], ["Si", "4c", 0.2486, 0.25, 0.5742], ["Si", "8d", 0.0982, 0.6007, 0.9156], ["O", "4c", 0.1283, 0.25, 0.5583], ["O", "4c", 0.2926, 0.25, 0.8253], ["O", "8d", 0.0317, 0.6274, 0.1356], ["O", "8d", 0.0411, 0.6246, 0.6835], ["O", "8d", 0.1325, 0.0178, 0.9187], ["O", "8d", 0.2102, 0.6535, 0.9295]], "relaxed_in": "r²SCAN", "starting_structure": "a measured one from the Crystallography Open Database"}, "values": {"mean_charges_e": {"K": 0.88, "Eu": 2.19, "H": 0.63, "Si": 3.31, "O": -1.6}, "charges_of_unlike_sites_e": {"O1": -1.6, "O2": -1.58, "O3": -1.59, "O4": -1.61, "O5": -1.52, "O6": -1.7}, "mean_basin_volumes_Å3": {"K": 20.3, "Eu": 15.4, "H": 1.5, "Si": 2.8, "O": 17.9}}, "ground_state": {"method": "r²SCAN", "program": "our DFT code", "energy_above_hull_meV_per_atom": 0, "magnetic_order": "ferromagnetic", "kind_of_order_is_decided_in_this_method": false}, "notes_on_the_results": {"notes": ["The remaining notes are on the crystal's structure and ground state.", "Its Eu has a moment of about 6 μB, which marks it as trivalent, or nearly so. The real trivalent ion has no moment in its ground state, since its orbital moment, which is left out here, cancels its spin. r²SCAN also puts its one empty majority-spin 4f level at or just above the Fermi level, which closes any real gap or makes it far too narrow.", "The magnetic order is undecided, since the lowest states are too close to rank with confidence."]}, "run_times": {"this_property": ["Our DFT code, r²SCAN single point with Bader charges (76 atoms, 40 k-points, spin-polarised): 6.0 min on 16 vCPUs (Intel Xeon)."]}}